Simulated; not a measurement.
{"formula": "I", "space_group": "Cmce", "property": "the gap's shift by zero-point motion and by warming, and its slope", "method": {"name": "the gap with temperature, starting from the crystal as relaxed in r²SCAN+rVV10", "program": "VASP 6.6.1; our DFT code; the learned potential PET-OMAD; the learned potential PET-MAD", "settings": {"functional": "r2SCAN"}, "run_in": "r²SCAN", "in_general": "Second-order perturbation theory (Allen, Heine and Cardona, non-adiabatic) shifts the ground state's band edges by PBEsol's or r²SCAN's harmonic phonons, corrected for long polar waves. Thermal expansion comes from a learned potential, which relaxes the crystal itself, and its effect from the ground state's method. Anharmonicity, spin–orbit coupling and excitons are omitted. PBE's zero-point shifts mostly lie within 25% of measured ones (Miglio and others, 2020), and slopes are usually too gentle. A run that names no functional takes r²SCAN where the tool allows that for the crystal, and otherwise PBEsol. In our tests on 15 crystals, r²SCAN's zero-point shifts were 40% over measured ones at the median. PBEsol's shifts are ABINIT's or Quantum ESPRESSO 7.5's, with our own pseudopotentials. r²SCAN's are VASP's, from displaced supercells. Our scripts join the sums and work out α, the expansion, supercells' force constants and, outside ABINIT, the longest waves."}, "values": {"zero-point_shift_of_the_gap_with_r²SCAN's_phonons_in_meV": null, "shift_of_the_gap_at_300_K_from_the_static_crystal's_with_r²SCAN's_phonons_in_meV": null, "change_of_the_gap_with_temperature_near_300_K_with_r²SCAN's_phonons_in_meV/K": null, "change_of_the_gap_with_temperature_near_300_K_at_a_fixed_lattice_with_r²SCAN's_phonons_in_meV/K": null, "zero-point_shift_of_the_gap_at_a_fixed_lattice_with_r²SCAN's_phonons_in_meV": null, "shift_of_the_gap_at_300_K_at_a_fixed_lattice_with_r²SCAN's_phonons_in_meV": null, "band_gap_at_300_K_with_r²SCAN's_phonons_in_eV": null, "Fröhlich_coupling_α_of_the_more_strongly_coupled_carrier_with_r²SCAN's_phonons": null}, "structure": {"cell": {"a": 7.337, "b": 4.545, "c": 9.757}, "sites": [["I", "8f", 0, 0.1622, 0.1207]], "relaxed_in": "r²SCAN+rVV10", "starting_structure": "a measured one from the Crystallography Open Database"}, "notes_on_the_results": {"notes": ["The gap with temperature, by the non-adiabatic theory of Allen, Heine and Cardona in VASP, with r²SCAN's electrons and harmonic phonons in the ground state's own cell: no result. In r²SCAN it has an imaginary phonon, of 2i meV, away from Γ, so there are no harmonic vibrations to average over. So soft a mode depends on the functional and the meshes, and needn't mean that the crystal distorts. That phonon's wave vector is (1, 0, 0), in the reciprocal axes of the printed cell."]}, "run_times": {"this_calculation": ["Our DFT code, r²SCAN single point (4 atoms, 180 k-points): 7 s on 4 vCPUs (AMD EPYC).", "Our DFT code, r²SCAN DFPT permittivity and Born charges with their ground state (4 atoms, 180 k-points, 320-point k-mesh for the field's response in a reduced basis): 93 s on 16 vCPUs (AMD EPYC).", "The learned potential PET-OMAD, relaxation and elastic constants (4 atoms): 11 s on 4 vCPUs (AMD EPYC).", "The learned potential PET-MAD, relaxation, and quasi-harmonic phonons in supercells (4-atom unit cell): 49 s on 4 vCPUs (AMD EPYC)."]}}